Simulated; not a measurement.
{"formula": "Zn2AsAt", "space_group": "I-42d", "property": "orbital make-up of the electronic states", "method": {"name": "r²SCAN+rVV10, with Löwdin's projections of the states", "program": "our DFT code", "known_error": "In our tests on 61 crystals, our DFT code and VASP agreed within 0.05 eV on a centre and 1 point on a share nine times in ten, but another choice of orbitals often changes a share by 10 to 60% of itself, and typically moves a centre by 0.1 eV, or by 0.3 for an early metal's d and 0.7 for a metal's p."}, "notes": ["Our DFT code projects the states on free atoms' orbitals, made orthogonal by Löwdin's method, and our own script averages over energy, so counts and shares are approximate.", "A shell's centre is the mean energy of the middle 80% of its filled states, over all its element's atoms, and its marks are the means around their 10% and 90% points. Its count includes its share of the bonds, so a formally empty shell has one too.", "In our tests against measurement (in arXiv:1505.05245 and arXiv:2007.11150), r²SCAN put the d states of Zn and Cd 1.6 to 3.2 eV too high.", "Energies are from the valence-band top, and states are counted down to −17 eV. A shell may have gaps between its marks, so its centre is a mean and needn't be a level. Weight in a distant band can pull a mark far out, and the centre too.", "The shares of the highest filled and the lowest empty state are means over any states that are degenerate with them. Those within 0.3 eV can differ, since a flatter band nearby can outweigh that state.", "These states are calculated without spin–orbit coupling, which would split At 6p, and could mix or swap the make-up of the band edges.", "The remaining notes are on the crystal's structure and ground state.", "Nearly all the compounds of At from which the hull is built are copies of like elements' compounds, so a missing competing phase is likelier than usual.", "Spin–orbit coupling, left out unless a result names it, is strong in At. In our r²SCAN tests it raised four astatides' formation energies by 0.2 eV per At atom, lowered KAtF₄'s by as much, and narrowed the astatides' gaps by up to 0.9 eV.", "The ground state's two gaps alone don't show whether spin–orbit coupling has inverted the bands.", "The gap in r²SCAN+rVV10 is typically 20 to 30% too narrow, by our tests.", "With spin–orbit coupling a gap in r²SCAN+rVV10 is usually too narrow, unless the bands are inverted, so it needn't be nearer the real one than the gap without."], "caution": "Some of these results are doubtful; see the notes after them.", "structure": {"cell": {"a": 6.094, "c": 12.009}, "sites": [["Zn", "8d", 0.1673, 0.25, 0.125], ["As", "4a", 0, 0, 0], ["At", "4b", 0, 0, 0.5]], "relaxed_in": "r²SCAN+rVV10", "starting_structure": "a guess, made by putting other elements into another crystal's structure, with its cell estimated from like compounds, by learned potentials and a fit to DFT's volumes"}, "values": {"filled_shells": {"Zn 3d": {"electrons_per_atom": 10.0, "centre_eV": -6.71, "lower_mark_eV": -6.9, "upper_mark_eV": -6.5}, "As 4s": {"electrons_per_atom": 1.8, "centre_eV": -10.48, "lower_mark_eV": -11.0, "upper_mark_eV": -5.9}, "As 4p": {"electrons_per_atom": 4.6, "centre_eV": -2.04, "lower_mark_eV": -5.2, "upper_mark_eV": -0.6}, "At 6p": {"electrons_per_atom": 5.5, "centre_eV": -2.75, "lower_mark_eV": -4.7, "upper_mark_eV": -1.1}}, "shares_within_0.3_eV_of_the_valence_band_top_percent": {"As 4p": 59, "At 6p": 32, "Zn 3d": 4, "the rest": 6}, "shares_within_0.3_eV_of_the_conduction_band_bottom_percent": {"As 4s": 23, "As 4p": 5, "At 6p": 3, "Zn 3d": 1, "the rest": 67}, "shares_of_the_highest_filled_state_percent": {"As 4p": 55, "At 6p": 35, "Zn 3d": 4, "the rest": 5}, "shares_of_the_lowest_empty_state_percent": {"As 4s": 26, "Zn 3d": 1, "the rest": 73}}, "ground_state": {"method": "r²SCAN+rVV10", "program": "our DFT code", "energy_above_hull_meV_per_atom": 0, "magnetic_order": "none"}, "notes_on_the_results": {"notes": ["At the conduction-band bottom the band is so light that few k-points lie near it, so the shares within 0.3 eV of it may be off by 10 points.", "The rest of the states lies in shells that aren't named, such as most elements' outer s, or in no orbital, as between the atoms. At the conduction-band bottom it is so large that the named shells are a poor description. Most metals' empty p shells aren't projected on, so their neighbours' counts and shares take in part of that weight."]}, "run_times": {"this_property": ["Our DFT code, r²SCAN+rVV10 single point with density of states (8 atoms, 5×5×5 k-mesh, 10×10×10 k-mesh for the density of states): 21 s on 16 vCPUs (AMD EPYC)."]}}